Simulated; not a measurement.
{"material": "amorphous B₂O₃ on monolayer MoSe₂", "family": "amorphous insulators on monolayer channels", "design": {"channel": "MoSe2", "host": "B", "guest": null, "share": 0.2, "nitrogen": 0}, "what": "one periodic stack of amorphous B₂O₃ and monolayer MoSe₂, with two interfaces", "formula": "Mo12B62H8O97Se24", "method": "A stack is periodic, with one perfect trigonal prismatic sheet of 12 formula units between the two faces of a film of the insulator. The film was melted and quenched alone by the learned potential PET-MAD, with every mass set to 25 u, and four hydrogens on each face, which extra anions balance (two H₂O in an oxide). Restraints kept it within 21 Å, the anions apart, and each hydrogen on an anion near its face. That potential, with D3's dispersion, laid the sheet on the film and set the stack's height. Then r²SCAN+rVV10 relaxed its atoms for up to about eight steps at Γ, and r²SCAN at one other k-point lined up the sheet and the film's middle by the potentials at their atoms. The insulator's edges are medians over 6 cells of the glass alone, which PET-MAD quenched and r²SCAN relaxed. They are from PBE0 with 1/ε∞ of exact exchange, in one snapshot of PET-MAD's zero-point and 300 K vibrations. The sheet is cut from the 2H crystal, as r²SCAN+rVV10 relaxes that. Its edges are the free sheet's in HSE06, each moved as spin–orbit coupling moves r²SCAN's. The code is our DFT code, but for the crystal, the spin–orbit shifts and the glass's ε∞, which are VASP's.", "check_against_measurements": {"summary": "This method failed its check, against 20 barriers for holes by photoemission on MoS₂ and WS₂ of one or more layers. A change of insulator was 1.31 eV off (root mean square), where 0.5 was allowed and predicting no change gives 1.28. The values were 1.0 eV off, and the worst, one each of TiO₂ and ZnO, 2.5 eV. Three changes of channel on silica were 0.95 eV off, against 0.57. Six conduction edges by internal photoemission were from 0.4 eV too low to 1.4 eV too high. These figures are from before hydrogen was tethered to the anions in the melt. The channel's gap, which the barrier for electrons subtracts, is unchecked, as are the density, the permittivity and the bonds.", "properties": {}}, "caveats": ["The barriers rest on the dipoles of the film's faces, which the potential and the assumed amount of hydrogen set, and the standard errors leave that out. The potential feels no long-range field, and nothing keeps a film unpolarised. So a stack's barriers are for the film's middle, between faces whose own can differ by 2 eV. An insulator that is grown on a sheet may meet it quite differently, and its screening of the sheet's gap isn't included.", "A stack has a gap if r²SCAN gives it over 0.3 eV at its one k-point. The others are averaged in, and the mean is unsound if they are the majority.", "By our own rule, a cell is partly crystallised if its cations' strongest Bragg peak is over half a perfect crystal's. Glassy ones have 0.15 to 0.4 of it, and some lie between.", "The hybrid's gaps of these glasses can miss those of real films by about 2 eV either way. Silica's is 9.9 eV against a measured 8.9 (Afanas'ev and Stesmans, 2000).", "The quick quench leaves defects in some films, such as molecules of water, or silicon with under four anions."], "this_stack": {"electron_barrier_ev": 3.18, "hole_barrier_ev": 5.404, "r2scan_gap_at_one_k_point_ev": 2.004}, "mean_of_all_stacks": {"electron_barrier_ev": 3.11, "hole_barrier_ev": 5.475, "percent_with_a_gap": 100.0}, "partly_crystallised": false, "strongest_bragg_peak_of_the_cations": 0.133, "closest_pair_across_without_hydrogen": {"atoms": "Se–O", "angstrom": 3.24}, "hydrogens_on_no_anion": 0, "oxygens_with_two_or_more_hydrogens": 0, "quench_ps": 14.7, "structure_from_learned_potential": {"lattice_angstrom": [[11.46, 0.0, 0.0], [-5.73, 9.924, 0.0], [0.0, 0.0, 26.905]], "sites_fractional": [["Mo", 0.1734, 0.6663, 0.0685], ["Se", 0.8408, 0.3336, 0.0073], ["Se", 0.8416, 0.3347, 0.1301], ["Mo", 0.3412, 0.0023, 0.0683], ["Se", 0.0073, 0.6664, 0.0067], ["Se", 0.0072, 0.6681, 0.1292], ["Mo", 0.1744, 0.1669, 0.0679], ["Se", 0.8405, 0.834, 0.0064], ["Se", 0.8416, 0.8341, 0.1296], ["Mo", 0.3411, 0.5008, 0.0682], ["Se", 0.0076, 0.1672, 0.0065], ["Se", 0.0086, 0.1678, 0.1295], ["Mo", 0.5096, 0.8342, 0.0687], ["Se", 0.1744, 0.5006, 0.0066], ["Se", 0.1741, 0.5005, 0.1297], ["Mo", 0.5078, 0.3338, 0.0684], ["Se", 0.1749, 0.0008, 0.0062], ["Se", 0.1736, 0.0004, 0.1296], ["Mo", 0.6743, 0.6672, 0.0684], ["Se", 0.3416, 0.3342, 0.0064], ["Se", 0.3407, 0.3343, 0.1293], ["Mo", 0.8414, 0.0009, 0.0684], ["Se", 0.5081, 0.6675, 0.007], ["Se", 0.5076, 0.6667, 0.1301], ["Mo", 0.6744, 0.167, 0.0687], ["Se", 0.3419, 0.8341, 0.0082], ["Se", 0.3413, 0.8346, 0.1291], ["Mo", 0.8403, 0.5005, 0.0685], ["Se", 0.5085, 0.1677, 0.0068], ["Se", 0.5074, 0.1675, 0.1301], ["Mo", 0.0077, 0.8344, 0.0678], ["Se", 0.6739, 0.5006, 0.007], ["Se", 0.6742, 0.5008, 0.1301], ["Mo", 0.008, 0.3337, 0.0682], ["Se", 0.6746, 0.0006, 0.0071], ["Se", 0.6754, 0.001, 0.1303], ["O", 0.2444, 0.9127, 0.6253], ["O", 0.9818, 0.5644, 0.4671], ["O", 0.287, 0.1639, 0.2432], ["O", 0.6461, 0.4486, 0.8086], ["O", 0.7663, 0.8766, 0.6814], ["O", 0.9361, 0.9487, 0.3268], ["O", 0.5171, 0.1665, 0.3789], ["B", 0.1657, 0.1348, 0.3709], ["B", 0.7949, 0.418, 0.7196], ["O", 0.1007, 0.5651, 0.6466], ["O", 0.3242, 0.7519, 0.6308], ["B", 0.4066, 0.4426, 0.3207], ["O", 0.7679, 0.0707, 0.8786], ["B", 0.0617, 0.1467, 0.7244], ["B", 0.6565, 0.4877, 0.7604], ["O", 0.4863, 0.1683, 0.7676], ["O", 0.1574, 0.6849, 0.5235], ["B", 0.5427, 0.3872, 0.8423], ["O", 0.7754, 0.1296, 0.524], ["O", 0.7558, 0.4618, 0.608], ["B", 0.3439, 0.8799, 0.6279], ["B", 0.3335, 0.4572, 0.6385], ["O", 0.5253, 0.7371, 0.8828], ["B", 0.4917, 0.1651, 0.4278], ["O", 0.7531, 0.5027, 0.4577], ["O", 0.3712, 0.279, 0.5176], ["O", 0.1052, 0.7502, 0.8014], ["O", 0.6517, 0.9005, 0.783], ["O", 0.9825, 0.6813, 0.8786], ["B", 0.2207, 0.2159, 0.6533], ["O", 0.5432, 0.0192, 0.893], ["O", 0.57, 0.4058, 0.6592], ["O", 0.6438, 0.7089, 0.8169], ["B", 0.8602, 0.9136, 0.7191], ["B", 0.0204, 0.6092, 0.5145], ["O", 0.2479, 0.36, 0.7894], ["O", 0.0662, 0.523, 0.7886], ["O", 0.1797, 0.4772, 0.3446], ["O", 0.8951, 0.0799, 0.4641], ["B", 0.3889, 0.0758, 0.7994], ["O", 0.2161, 0.8672, 0.4085], ["B", 0.1132, 0.2991, 0.4199], ["O", 0.0388, 0.8272, 0.3574], ["B", 0.6667, 0.0088, 0.7569], ["B", 0.2335, 0.618, 0.6351], ["B", 0.6181, 0.2177, 0.3439], ["B", 0.6129, 0.1874, 0.7589], ["B", 0.1194, 0.356, 0.5017], ["O", 0.5682, 0.8147, 0.3817], ["O", 0.5634, 0.2794, 0.4567], ["B", 0.3607, 0.4424, 0.8157], ["B", 0.8226, 0.6183, 0.2769], ["B", 0.8871, 0.0062, 0.2946], ["O", 0.535, 0.4718, 0.4686], ["B", 0.935, 0.357, 0.3909], ["B", 0.7071, 0.8193, 0.7874], ["O", 0.6679, 0.1383, 0.3282], ["B", 0.0298, 0.5587, 0.6878], ["O", 0.3961, 0.4957, 0.5297], ["B", 0.1759, 0.0343, 0.8409], ["B", 0.6016, 0.0305, 0.6149], ["O", 0.7004, 0.5559, 0.3006], ["O", 0.666, 0.9575, 0.6234], ["O", 0.1185, 0.9079, 0.861], ["O", 0.6848, 0.0226, 0.7065], ["O", 0.9322, 0.5827, 0.5526], ["O", 0.8244, 0.8477, 0.7637], ["O", 0.0134, 0.3336, 0.4224], ["O", 0.19, 0.3382, 0.4628], ["O", 0.818, 0.3472, 0.5462], ["O", 0.3449, 0.1115, 0.5756], ["B", 0.4266, 0.9426, 0.8673], ["O", 0.4953, 0.4001, 0.3379], ["B", 0.8947, 0.1543, 0.5033], ["B", 0.5235, 0.6739, 0.8402], ["O", 0.4034, 0.576, 0.8202], ["O", 0.9064, 0.7531, 0.2854], ["O", 0.2197, 0.1352, 0.3255], ["O", 0.3956, 0.054, 0.4505], ["O", 0.2102, 0.0934, 0.6456], ["B", 0.7439, 0.085, 0.3435], ["O", 0.7852, 0.8906, 0.4147], ["B", 0.1853, 0.604, 0.2597], ["B", 0.7049, 0.9488, 0.6703], ["O", 0.4016, 0.9764, 0.8218], ["O", 0.2912, 0.3255, 0.6228], ["B", 0.6929, 0.3453, 0.8891], ["O", 0.0551, 0.3393, 0.8321], ["B", 0.5802, 0.6121, 0.4533], ["O", 0.987, 0.4747, 0.8727], ["O", 0.3264, 0.8251, 0.8876], ["O", 0.3103, 0.354, 0.2876], ["O", 0.4728, 0.9866, 0.6286], ["O", 0.7882, 0.0332, 0.3076], ["B", 0.3447, 0.9312, 0.4259], ["O", 0.2713, 0.5246, 0.6234], ["O", 0.9069, 0.4451, 0.6935], ["B", 0.1358, 0.9133, 0.3899], ["B", 0.4146, 0.2389, 0.5588], ["O", 0.7011, 0.2866, 0.7287], ["B", 0.2244, 0.6153, 0.5206], ["B", 0.8181, 0.0214, 0.4231], ["O", 0.8424, 0.3894, 0.4111], ["O", 0.1285, 0.1165, 0.8566], ["O", 0.9419, 0.0414, 0.2482], ["B", 0.6763, 0.1117, 0.8854], ["B", 0.4251, 0.4091, 0.5067], ["O", 0.0129, 0.2495, 0.5244], ["O", 0.1664, 0.6825, 0.225], ["O", 0.4429, 0.5195, 0.6692], ["B", 0.8329, 0.4607, 0.5692], ["B", 0.8605, 0.482, 0.4457], ["B", 0.6183, 0.4306, 0.3199], ["O", 0.4315, 0.8842, 0.4205], ["O", 0.6677, 0.1567, 0.5941], ["O", 0.4142, 0.5559, 0.336], ["B", 0.0822, 0.644, 0.7723], ["O", 0.5478, 0.6857, 0.484], ["B", 0.0727, 0.7778, 0.8468], ["O", 0.0669, 0.4881, 0.2721], ["O", 0.4255, 0.3871, 0.8409], ["B", 0.6223, 0.4113, 0.4581], ["O", 0.3311, 0.6984, 0.3659], ["O", 0.164, 0.2364, 0.6947], ["O", 0.7808, 0.0933, 0.393], ["B", 0.9214, 0.5447, 0.8819], ["B", 0.2684, 0.041, 0.6156], ["O", 0.5535, 0.4929, 0.7369], ["B", 0.4356, 0.6245, 0.5134], ["O", 0.5632, 0.3173, 0.8796], ["O", 0.8538, 0.552, 0.2425], ["O", 0.1494, 0.0358, 0.4032], ["O", 0.1511, 0.4789, 0.5195], ["O", 0.1293, 0.2288, 0.3827], ["B", 0.7558, 0.2115, 0.5559], ["B", 0.1129, 0.2984, 0.7957], ["O", 0.2793, 0.0901, 0.8072], ["O", 0.7898, 0.4777, 0.897], ["O", 0.7744, 0.5196, 0.736], ["B", 0.662, 0.7912, 0.4003], ["O", 0.9869, 0.0157, 0.71], ["B", 0.5234, 0.4728, 0.6873], ["B", 0.0387, 0.4491, 0.8314], ["O", 0.6611, 0.3381, 0.3212], ["O", 0.0281, 0.192, 0.7662], ["B", 0.9593, 0.843, 0.3233], ["O", 0.541, 0.3328, 0.5743], ["O", 0.639, 0.6587, 0.4102], ["O", 0.7268, 0.2481, 0.8906], ["O", 0.6499, 0.1029, 0.7816], ["O", 0.0837, 0.6611, 0.7222], ["O", 0.943, 0.3562, 0.3406], ["B", 0.0672, 0.439, 0.3186], ["O", 0.3052, 0.6408, 0.2803], ["B", 0.4383, 0.7932, 0.3884], ["B", 0.2722, 0.2203, 0.2858], ["O", 0.363, 0.6851, 0.5213], ["B", 0.6202, 0.3973, 0.6143], ["B", 0.3098, 0.5925, 0.3306], ["H", 0.9047, 0.0878, 0.2303], ["H", 0.2468, 0.7685, 0.2214], ["H", 0.3259, 0.2303, 0.2173], ["H", 0.9491, 0.5971, 0.2349], ["H", 0.8549, 0.148, 0.8713], ["H", 0.0518, 0.0682, 0.8781], ["H", 0.3411, 0.8194, 0.9227], ["H", 0.435, 0.7127, 0.8926]]}, "structure_after_r2scan": {"lattice_angstrom": [[11.46, 0.0, 0.0], [-5.73, 9.924, 0.0], [0.0, 0.0, 26.905]], "sites_fractional": [["Mo", 0.2658, 0.7014, 0.0687], ["Se", 0.9338, 0.3695, 0.0062], ["Se", 0.9342, 0.3698, 0.13], ["Mo", 0.4339, 0.0371, 0.0684], ["Se", 0.1011, 0.7027, 0.0062], ["Se", 0.1002, 0.7028, 0.1306], ["Mo", 0.2665, 0.2021, 0.0682], ["Se", 0.9336, 0.8691, 0.0063], ["Se", 0.9347, 0.8691, 0.1299], ["Mo", 0.4339, 0.5366, 0.0687], ["Se", 0.1005, 0.2032, 0.0061], ["Se", 0.1009, 0.2033, 0.13], ["Mo", 0.6015, 0.8692, 0.0685], ["Se", 0.2682, 0.5368, 0.0064], ["Se", 0.2668, 0.536, 0.1304], ["Mo", 0.6008, 0.3698, 0.0687], ["Se", 0.2674, 0.0361, 0.0063], ["Se", 0.2662, 0.0352, 0.13], ["Mo", 0.7674, 0.7027, 0.0685], ["Se", 0.434, 0.37, 0.0069], ["Se", 0.4331, 0.3689, 0.1301], ["Mo", 0.9347, 0.0363, 0.0682], ["Se", 0.601, 0.7025, 0.0068], ["Se", 0.601, 0.7031, 0.1305], ["Mo", 0.7672, 0.2034, 0.0682], ["Se", 0.4338, 0.8689, 0.0077], ["Se", 0.4342, 0.8695, 0.1298], ["Mo", 0.9345, 0.5367, 0.0683], ["Se", 0.6004, 0.2034, 0.0066], ["Se", 0.6008, 0.203, 0.1304], ["Mo", 0.1005, 0.8688, 0.068], ["Se", 0.7671, 0.5366, 0.007], ["Se", 0.7682, 0.5366, 0.1303], ["Mo", 0.101, 0.3701, 0.068], ["Se", 0.7675, 0.0361, 0.0067], ["Se", 0.7677, 0.0369, 0.1298], ["O", 0.2174, 0.8996, 0.6221], ["O", 0.9478, 0.569, 0.466], ["O", 0.2859, 0.1912, 0.2456], ["O", 0.6315, 0.4468, 0.8048], ["O", 0.7275, 0.87, 0.6823], ["O", 0.9316, 0.9488, 0.317], ["O", 0.5068, 0.1314, 0.377], ["B", 0.1358, 0.1288, 0.3692], ["B", 0.7706, 0.4178, 0.7147], ["O", 0.0819, 0.5684, 0.6448], ["O", 0.3053, 0.7451, 0.6237], ["B", 0.4084, 0.4307, 0.3438], ["O", 0.7582, 0.0566, 0.8712], ["B", 0.0375, 0.1361, 0.7257], ["B", 0.6324, 0.4822, 0.7568], ["O", 0.4632, 0.1612, 0.7639], ["O", 0.1249, 0.6812, 0.523], ["B", 0.5337, 0.3788, 0.8401], ["O", 0.7504, 0.1333, 0.5134], ["O", 0.7079, 0.4489, 0.6004], ["B", 0.3184, 0.8698, 0.6174], ["B", 0.2995, 0.4426, 0.6365], ["O", 0.4965, 0.7208, 0.8893], ["B", 0.4684, 0.155, 0.4217], ["O", 0.716, 0.4977, 0.4609], ["O", 0.3372, 0.2651, 0.5112], ["O", 0.0955, 0.7392, 0.803], ["O", 0.612, 0.8923, 0.7823], ["O", 0.9747, 0.6743, 0.8804], ["B", 0.1947, 0.2023, 0.6537], ["O", 0.5398, 0.0146, 0.891], ["O", 0.5301, 0.3868, 0.6562], ["O", 0.6137, 0.7079, 0.8192], ["B", 0.8235, 0.9099, 0.7194], ["B", 0.9877, 0.6084, 0.5138], ["O", 0.2354, 0.3434, 0.792], ["O", 0.0453, 0.5073, 0.7903], ["O", 0.1563, 0.451, 0.361], ["O", 0.859, 0.0668, 0.4555], ["B", 0.3722, 0.0725, 0.7988], ["O", 0.1872, 0.8593, 0.4092], ["B", 0.0914, 0.317, 0.4068], ["O", 0.0169, 0.8186, 0.3547], ["B", 0.6267, 0.9984, 0.7551], ["B", 0.2114, 0.6128, 0.6311], ["B", 0.5975, 0.1901, 0.339], ["B", 0.5921, 0.1868, 0.7553], ["B", 0.0899, 0.3571, 0.4905], ["O", 0.5431, 0.8145, 0.3951], ["O", 0.5345, 0.2778, 0.4449], ["B", 0.345, 0.4294, 0.8194], ["B", 0.8087, 0.598, 0.2832], ["B", 0.875, 0.9931, 0.2823], ["O", 0.4966, 0.4613, 0.4651], ["B", 0.904, 0.3676, 0.3909], ["B", 0.6722, 0.8161, 0.7887], ["O", 0.6452, 0.1164, 0.3155], ["B", 0.0097, 0.5552, 0.6864], ["O", 0.3518, 0.476, 0.5261], ["B", 0.1601, 0.0278, 0.8421], ["B", 0.576, 0.021, 0.6052], ["O", 0.6861, 0.5388, 0.3074], ["O", 0.6314, 0.9449, 0.6208], ["O", 0.1, 0.8995, 0.8599], ["O", 0.6238, 0.9988, 0.7039], ["O", 0.8994, 0.5781, 0.5524], ["O", 0.7905, 0.8482, 0.7647], ["O", 0.9694, 0.3202, 0.4181], ["O", 0.168, 0.3552, 0.4509], ["O", 0.7852, 0.3452, 0.5395], ["O", 0.2801, 0.0859, 0.5671], ["B", 0.417, 0.9472, 0.869], ["O", 0.503, 0.3942, 0.3574], ["B", 0.8672, 0.1512, 0.4922], ["B", 0.4952, 0.6635, 0.8452], ["O", 0.3766, 0.5596, 0.8263], ["O", 0.88, 0.7364, 0.2843], ["O", 0.2084, 0.1424, 0.327], ["O", 0.3637, 0.0561, 0.4465], ["O", 0.1899, 0.0819, 0.6469], ["B", 0.7303, 0.0728, 0.3298], ["O", 0.7752, 0.8903, 0.3998], ["B", 0.2424, 0.6264, 0.2804], ["B", 0.6604, 0.9349, 0.6689], ["O", 0.3941, 0.9812, 0.8227], ["O", 0.2541, 0.3098, 0.6214], ["B", 0.6882, 0.3332, 0.8841], ["O", 0.0469, 0.331, 0.8348], ["B", 0.5467, 0.6038, 0.4529], ["O", 0.9887, 0.4729, 0.8769], ["O", 0.3111, 0.8414, 0.8924], ["O", 0.3355, 0.3723, 0.3012], ["O", 0.4427, 0.9783, 0.6068], ["O", 0.775, 0.0204, 0.2941], ["B", 0.3129, 0.9251, 0.4294], ["O", 0.2421, 0.5136, 0.6202], ["O", 0.8825, 0.4461, 0.6883], ["B", 0.1084, 0.906, 0.3884], ["B", 0.3656, 0.2136, 0.5531], ["O", 0.6776, 0.2862, 0.7245], ["B", 0.1885, 0.6089, 0.5173], ["B", 0.8035, 0.0197, 0.4104], ["O", 0.8059, 0.3881, 0.4128], ["O", 0.1165, 0.1111, 0.86], ["O", 0.9228, 0.0138, 0.2351], ["B", 0.6723, 0.103, 0.8814], ["B", 0.3854, 0.3947, 0.5014], ["O", 0.9888, 0.2433, 0.5123], ["O", 0.2706, 0.7103, 0.2404], ["O", 0.4072, 0.5031, 0.6681], ["B", 0.7944, 0.4542, 0.5644], ["B", 0.8244, 0.482, 0.4469], ["B", 0.6093, 0.4144, 0.3277], ["O", 0.3984, 0.8759, 0.4328], ["O", 0.6562, 0.1513, 0.5891], ["O", 0.3867, 0.5113, 0.3732], ["B", 0.0666, 0.6303, 0.7742], ["O", 0.509, 0.6714, 0.4842], ["B", 0.0617, 0.7699, 0.848], ["O", 0.1061, 0.531, 0.2858], ["O", 0.4177, 0.3806, 0.8431], ["B", 0.5863, 0.4055, 0.4533], ["O", 0.3055, 0.6537, 0.4014], ["O", 0.1429, 0.223, 0.6965], ["O", 0.7719, 0.0923, 0.3787], ["B", 0.9162, 0.5378, 0.8828], ["B", 0.2318, 0.0242, 0.6119], ["O", 0.5232, 0.4787, 0.7347], ["B", 0.3937, 0.6071, 0.5117], ["O", 0.5582, 0.3014, 0.8729], ["O", 0.849, 0.5225, 0.2575], ["O", 0.1172, 0.0268, 0.4007], ["O", 0.1119, 0.4739, 0.5117], ["O", 0.0851, 0.2123, 0.3788], ["B", 0.7316, 0.2097, 0.5481], ["B", 0.1009, 0.2859, 0.7987], ["O", 0.2616, 0.0843, 0.8074], ["O", 0.7808, 0.4669, 0.8912], ["O", 0.7484, 0.5187, 0.7301], ["B", 0.6453, 0.7901, 0.4021], ["O", 0.9496, 0.0108, 0.708], ["B", 0.4885, 0.4562, 0.6854], ["B", 0.0291, 0.4398, 0.8345], ["O", 0.6388, 0.3144, 0.3204], ["O", 0.0124, 0.1799, 0.7695], ["B", 0.9421, 0.8352, 0.3185], ["O", 0.4888, 0.2942, 0.574], ["O", 0.6296, 0.664, 0.4156], ["O", 0.7278, 0.2403, 0.8867], ["O", 0.6351, 0.1073, 0.7784], ["O", 0.0663, 0.6469, 0.724], ["O", 0.9336, 0.4019, 0.3423], ["B", 0.0679, 0.4595, 0.3291], ["O", 0.3341, 0.6369, 0.3141], ["B", 0.4111, 0.7759, 0.4092], ["B", 0.2762, 0.2372, 0.291], ["O", 0.3261, 0.672, 0.5214], ["B", 0.5737, 0.3743, 0.6103], ["B", 0.2987, 0.5643, 0.3616], ["H", 0.8739, 0.042, 0.2136], ["H", 0.3636, 0.7792, 0.2392], ["H", 0.3388, 0.264, 0.2229], ["H", 0.9455, 0.558, 0.2568], ["H", 0.8484, 0.1316, 0.8663], ["H", 0.043, 0.0637, 0.8829], ["H", 0.3357, 0.8307, 0.9259], ["H", 0.4081, 0.6768, 0.9044]]}, "definitions": "The barrier for holes is the channel's valence edge less the insulator's, and that for electrons is the insulator's conduction edge less the channel's. By our own rule, the glass's valence edge passes over one filled level for every 20 anions, which in oxides usually puts it 0.2 to 0.7 eV under the highest, and with nitrogen can put it further. Its conduction edge passes over up to as many empty levels that are spread over fewer than ten atoms.", "run_times": ["r²SCAN and HSE06 on the channel in our DFT code, 2 runs (3 to 12 atoms): 10 to 58 s each on 16 vCPUs (AMD EPYC).", "melt, quench and vibrations of the glass with PET-MAD, 6 runs (130 atoms): 1,594 to 1,760 s each on 4 vCPUs (Intel Xeon).", "r²SCAN relaxation of the glass in our DFT code, 6 runs (130 atoms): 505 to 1,236 s each on 16 vCPUs (AMD EPYC, Intel Xeon).", "levels of the glass in our DFT code, once with HSE06 and twice with dielectric-dependent PBE0, 6 runs (130 atoms): 222 to 370 s each on 16 vCPUs (AMD EPYC, Intel Xeon).", "melt and quench of the film with PET-MAD, 16 runs (167 atoms): 1,559 to 3,298 s each on 4 vCPUs (AMD EPYC, Intel Xeon).", "relaxation of the sheet on the film with PET-MAD and D3, 16 runs (203 atoms): 794 to 1,612 s each on 4 vCPUs (AMD EPYC).", "r²SCAN+rVV10 relaxation of the stack in our DFT code, 16 runs (203 atoms): 76 to 154 s each on 16 vCPUs (AMD EPYC, Intel Xeon)."]}